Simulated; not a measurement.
{"formula": "ScGaO3", "space_group": "P6_3/mmc", "property": "Seebeck coefficient against doping and temperature", "of": {"carriers": "electrons"}, "method": {"name": "Boltzmann equation at a constant relaxation time, on r²SCAN's bands with spin–orbit coupling", "program": "The DFT code and BoltzTraP2 26.3.1", "known_error": "In our only tests with gaps over 1 eV in r²SCAN, on three oxides and TiCoSb, whose gaps reach 2.2 eV, it fell short of all 14 measured coefficients, typically by a third. Our checks add no k-points between the lines that a note describes, so a value can occasionally be off by several times what they show, above all where many bands cross near an edge, as in a supercell."}, "notes": ["Each mass is that of one parabolic band with as many electrons and the same conductivity or Seebeck coefficient.", "The values without an axis are for grains of all orientations side by side.", "While one sign of carrier conducts, the coefficient depends on how the relaxation time changes with energy, and not on its length. The second set of values has scattering in proportion to the density of states, which in doped crystals missed measurements by more, nearly always falling short, and sometimes had the wrong sign.", "The highest power factor is sought among the dopings of 10¹⁷ to 10²¹ per cm³ that give the coefficient the carriers' own sign, and leave the Fermi level within 0.5 eV of the gap.", "Doping only moves the Fermi level in the static crystal's bands, which is crude at 10²¹ per cm³. Phonon drag and polarons are left out, and whether the crystal can be so doped or so heated isn't calculated.", "The remaining notes are on the crystal's structure and ground state.", "The gap in r²SCAN is typically 20 to 30% too narrow, by our tests."], "caution": "The crystal's structure or ground state is in some doubt; see the notes after the results.", "structure": {"cell": {"a": 3.286, "c": 11.755}, "sites": [["Sc", "2a", 0, 0, 0], ["Ga", "2c", "1/3", "2/3", 0.25], ["O", "2b", 0, 0, 0.25], ["O", "4f", "1/3", "2/3", 0.0841]], "relaxed_in": "r²SCAN", "starting_structure": "a calculated one from the Alexandria database"}, "values": {"net_doping_per_cm3": [1e+18, 1e+19, 1e+20, 1e+21], "seebeck_coefficient_microvolt_per_K": {"300 K": [-373, -186, -58, null], "600 K": [-466, -272, -108, null], "900 K": [-522, -326, -147, null]}, "seebeck_coefficient_with_scattering_by_density_of_states_microvolt_per_K": {"300 K": [-324, -143, -35, null], "600 K": [-415, -223, -71, null], "900 K": [-468, -273, -103, null]}, "seebeck_coefficient_by_axis_microvolt_per_K": {"a": {"300 K": [-372, -186, -59, null], "600 K": [-467, -273, -109, null], "900 K": [-523, -327, -150, null]}, "c": {"300 K": [-374, null, -56, null], "600 K": [-465, -271, -104, null], "900 K": [-518, -322, -142, null]}}, "conductivity_over_relaxation_time_1e18_per_ohm_m_s": {"300 K": [0.069, 0.68, 6.3, null], "600 K": [0.066, 0.65, 6.2, null], "900 K": [0.063, 0.63, 6.0, null]}, "conductivity_over_relaxation_time_by_axis_1e18_per_ohm_m_s": {"a": {"300 K": [0.071, 0.7, 6.4, null], "600 K": [0.068, 0.67, 6.4, null], "900 K": [0.065, 0.65, 6.3, null]}, "c": {"300 K": [0.066, null, 5.9, null], "600 K": [0.063, 0.62, 5.8, null], "900 K": [0.06, 0.59, 5.6, null]}}, "fermi_level_above_the_conduction_band_bottom_eV": {"300 K": [-0.04, 0.03, 0.19, null], "600 K": [-0.15, -0.02, 0.17, null], "900 K": [-0.27, -0.09, 0.15, null]}, "conductivity_mass_in_electron_masses": {"300 K": [0.41, 0.41, 0.45, null], "600 K": [0.43, 0.43, 0.46, null], "900 K": [0.44, 0.45, 0.47, null]}, "seebeck_mass_in_electron_masses": {"300 K": [0.39, 0.39, 0.42, null], "600 K": [0.4, 0.41, 0.42, null], "900 K": [0.41, 0.42, 0.43, null]}, "highest_power_factor_over_relaxation_time_1e10_W_per_m_K2_s": {"300 K": 2.6, "600 K": null, "900 K": 13}, "doping_at_that_power_factor_per_cm3": {"300 K": 2e+19, "600 K": null, "900 K": 1e+20}, "seebeck_coefficient_at_that_power_factor_microvolt_per_K": {"300 K": -133, "600 K": null, "900 K": -135}, "gap_of_these_bands_eV": 3.55}, "ground_state": {"method": "r²SCAN", "program": "dft", "energy_above_hull_meV_per_atom": 14, "magnetic_order": "none"}, "notes_on_the_results": {"notes": ["The bands have a gap of 3.55 eV, against a gap of 3.55 eV without spin–orbit coupling.", "Within 0.3 eV of their bottom, the conduction bands have minima at Γ (one valley).", "The sums count the calculated bands' states within 1.2 eV of the band edges, with BoltzTraP2's limit on the Fermi function's argument (fd._FD_XMAX) set to 60. For the second set, our script finds the mean squared velocity at each energy in bins of 0.005 meV, on up to eight randomly shifted k-meshes.", "BoltzTraP2 interpolated the bands from 198 k-points that symmetry leaves distinct, and misses further points near the edges by about 2 meV. The crystal's lattice planes lie up to 11.8 Å apart, so each k-point near a band edge was put on a line of 16 across the zone, at right angles to those planes. As a check, the sums were repeated with lines of half as many, and with a Fourier series that is smoother from one line to the next, each time with other random shifts. That changes the given tables of Seebeck coefficients and conductivities by 5% or less, with a coefficient's size taken as at least 86 μV/K and at most 500. Any that it changes by over 5%, or doesn't give, is null, as is an axis's coefficient wherever its conductivity is. So is any mass or power factor that rests on one, or itself changes by over 10%, or whose best doping isn't settled.", "A Seebeck coefficient is also null where the Fermi level would lie over 0.5 eV beyond the gap, which wasn't calculated.", "The remaining notes are on the crystal's structure and ground state.", "The crystal lies 14 meV per atom above another structure of this formula, one from the Materials Project in space group P6_3cm."]}, "run_times": {"this_property": ["r²SCAN+SOC single point with band energies, 2 runs (10 atoms, 98 k-points): 9 s (bands at 48 k-points) and 10 s (bands at 62 k-points) on 16 vCPUs (AMD EPYC).", "r²SCAN+SOC single point with band energies (10 atoms, 98 k-points, bands at 130 k-points): 67 s on 4 vCPUs (Intel Xeon).", "BoltzTraP2, band interpolation and Boltzmann transport, 3 runs (10 atoms, 8 bands): from 23 s (110 irreducible k-points) to 28 s (198 irreducible k-points) on 4 vCPUs (Intel Xeon), summing to 78 s.", "BoltzTraP2, band interpolation and search for valleys (10 atoms, 8 bands, 74 irreducible k-points): 3 s on 4 vCPUs (AMD EPYC).", "Together these used 15 vCPU-minutes."]}}